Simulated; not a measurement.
{"material": "amorphous SiO₂/largely crystalline HfO₂ with an oxide layer of 50% In and 50% Nd", "family": "dipole layers between amorphous silica and largely crystalline hafnia", "design": {"dopant": "Nd", "codopant": "In", "share": 50}, "added_cations_1e14_per_cm2": {"In": 3.63, "Nd": 3.63}, "method": "Learned potentials made this structure. NEP89 quenched the two films, and PET-MAD relaxed them, and then, with every mass set to 25 u, melted the middle of the stack at 5000 K, held it at 3200 K for 4.5 ps, cooled it to 1400 K in 9 ps and then to 100 K, and relaxed it. r²SCAN in our DFT code at 500 eV (PAW, Γ point, dipole correction) then relaxed it for up to 12 steps, towards 0.12 eV/Å. Atoms tagged 0 stayed where the potentials put them, and those tagged 2 moved as one body. The undoped stacks' and crystalline oxides' values were calculated beforehand in our DFT code, with the same PAW files. A threshold shift is the vacuum step of a blank, which is the same stack with a layer of HfO₂, less this stack's. The learned potential is poor for open 4f shells, so it melted La in place of Nd, and only the DFT relaxation tells the two apart. There Nd is trivalent, with its 4f electrons held in the core, so their levels are left out of the gap.", "check_against_measurements": "This method missed its check: for six elements, differences between mean shifts were 0.32 V off, where 0.25 was allowed and predicting no change gives 0.44. That supports a large change's direction, and not its size. The other quantities are unchecked. No measured shift was compared for In. No measured shift was compared for Nd.", "limits": "There is no silicon channel, gate metal or fixed charge, and the layer was put at the interface by hand. The potentials have no explicit long-range electrostatics. PET-MAD's energies favour large dipoles more than r²SCAN's do, so it probably exaggerates differences between layers. The slab's free faces can set its gap. The melt's height is fixed by an assumed volume for each oxide, which the added thickness mostly repeats.", "note": "This is one small glass. Its step scatters from glass to glass by 0.6 to 1.2 V, depending on the layer, so only the mean of many is a prediction. A state's shares are as our DFT code divides it among the atoms, and another division would give other shares.", "caution": "Some of these results are doubtful; see the notes after them.", "zero_of_the_shifts": "The blank only adds HfO₂ to HfO₂, which should shift nothing, yet its vacuum step lies 0.26 ± 0.05 V from that of the stack with no layer, for an unknown cause. So the zero of these shifts is unsure by about that much, and those from the blank were mostly more negative than the measured ones.", "threshold_shift_of_all_cells_V": {"mean": -0.443, "standard_error": 0.072, "cells": 127, "mean_from_the_stack_with_no_layer": -0.181}, "r2SCAN": {"vacuum_step_hafnia_less_silica_eV": -1.514, "slab_gap_eV": 3.731, "highest_filled_state_shares": {"Si": 0.02, "O": 0.96, "Hf": 0.01, "In": 0.01, "Nd": 0.0}, "lowest_empty_state_shares": {"Si": 0.06, "O": 0.54, "Hf": 0.02, "In": 0.29, "Nd": 0.08}, "threshold_shift_V": 0.006, "largest_force_left_eV_per_angstrom": 0.267, "dopants": {"In": {"effective_coordination_number": 4.82, "oxygen_bond_angstrom": 2.121, "share_of_its_oxygens_on_Si": 0.57, "share_of_its_oxygens_on_Hf": 0.52}, "Nd": {"effective_coordination_number": 5.61, "oxygen_bond_angstrom": 2.414, "share_of_its_oxygens_on_Si": 0.44, "share_of_its_oxygens_on_Hf": 0.61}}, "Si_O_Si_bridges": 40, "oxygens_on_one_Si": 16, "O_O_bonds": 0}, "structure_from_the_learned_potentials": {"cell_angstrom": [10.5, 10.5, 30.0], "elements": "Si O O O O O O Si O Si O O Si O Si Si O O O O O O O Si O Si Si Si O Si O O Si O Si O O O Si Si O O O O O O Si Si O O O O O O Si Si O O O O O Si Si O O O O Si O Si O Si O Hf Hf O Hf Hf Hf O O Hf Hf O O Hf Hf O Hf O O O O O O O Hf O Hf Hf O O O Hf O O O O O O Hf O O Hf O O O Hf O O O Hf O O O Hf O Hf O O O O O O O Hf Hf O Hf Hf O O O O O O In O Nd O In Nd Nd In O O O O O O In O O Nd", "tags": "00010101010100010110011010101001110000010110100111100011001011001011111012222121222122121121212221111221221122111111122222211221112121211221211111111111111111111111", "positions_angstrom": [[4.192, 7.309, 6.595], [10.113, 2.678, 7.271], [5.676, 0.878, 5.473], [3.863, 4.612, 12.604], [7.445, 2.252, 6.979], [5.602, 6.581, 12.633], [2.158, 2.069, 6.75], [5.073, 8.089, 12.201], [2.629, 6.923, 6.368], [2.642, 1.54, 16.623], [1.363, 6.406, 8.696], [0.977, 7.866, 10.942], [7.486, 5.762, 8.93], [6.693, 7.176, 8.817], [5.198, 10.013, 6.292], [8.177, 0.333, 10.076], [8.448, 8.192, 6.729], [7.706, 5.285, 10.448], [9.065, 4.862, 12.801], [10.499, 6.681, 6.328], [5.989, 3.708, 5.606], [2.153, 5.442, 10.958], [10.209, 5.548, 10.588], [3.377, 1.341, 7.546], [0.458, 0.457, 13.19], [1.363, 6.176, 7.068], [10.328, 1.079, 11.883], [5.959, 2.256, 6.356], [6.193, 9.141, 12.673], [1.162, 3.162, 7.432], [6.44, 9.789, 7.314], [9.61, 3.176, 14.763], [1.043, 6.412, 10.278], [9.291, 10.464, 11.264], [8.837, 1.728, 7.576], [5.156, 6.067, 6.236], [8.263, 9.516, 9.132], [6.666, 4.734, 7.976], [5.213, 7.354, 9.433], [9.981, 3.628, 13.268], [4.788, 8.552, 5.689], [6.46, 9.051, 15.207], [4.971, 5.855, 10.281], [4.737, 2.256, 7.456], [6.855, 0.799, 10.837], [1.644, 3.34, 8.987], [6.424, 5.077, 6.382], [7.141, 9.648, 13.866], [6.99, 0.819, 13.97], [2.801, 2.836, 11.214], [2.417, 1.76, 18.244], [8.926, 6.031, 8.246], [8.643, 1.626, 9.184], [3.774, 10.405, 6.962], [2.421, 4.245, 11.968], [8.886, 5.801, 11.463], [4.245, 7.67, 8.193], [7.83, 5.786, 5.881], [5.028, 8.417, 10.605], [1.404, 4.589, 6.745], [1.101, 8.502, 14.008], [2.52, 7.66, 13.887], [8.938, 6.659, 6.736], [8.978, 0.225, 6.964], [3.406, 7.792, 15.246], [2.813, 1.052, 9.043], [1.128, 3.824, 13.01], [2.045, 2.129, 9.985], [0.773, 1.4, 10.637], [5.201, 5.196, 11.812], [6.214, 3.955, 12.056], [8.029, 9.513, 7.522], [9.696, 4.766, 18.451], [9.596, 1.587, 24.1], [4.348, 9.42, 22.999], [0.849, 7.981, 24.523], [6.097, 1.585, 24.1], [0.787, 8.412, 19.362], [9.596, 6.836, 24.099], [4.398, 9.796, 20.853], [2.598, 8.303, 22.706], [7.846, 9.423, 23.002], [2.597, 6.833, 24.096], [9.648, 9.868, 18.913], [0.844, 5.54, 24.466], [0.847, 4.169, 22.997], [9.69, 5.538, 20.401], [7.842, 5.543, 24.472], [4.34, 8.359, 19.45], [0.846, 1.667, 20.304], [7.848, 2.735, 24.526], [0.848, 6.849, 20.65], [6.097, 3.055, 22.711], [8.054, 7.978, 17.131], [7.848, 7.984, 24.527], [4.346, 7.981, 24.525], [7.845, 4.173, 23.0], [2.424, 4.473, 18.753], [8.779, 3.479, 16.611], [6.258, 0.746, 20.468], [6.5, 10.266, 18.717], [2.597, 3.053, 22.705], [4.345, 2.732, 24.525], [2.207, 4.823, 15.373], [7.842, 0.294, 24.475], [9.585, 0.334, 22.515], [4.528, 1.673, 19.93], [4.221, 6.866, 20.739], [0.849, 2.731, 24.524], [2.592, 0.329, 22.514], [2.561, 5.684, 20.344], [8.201, 5.436, 16.285], [2.569, 9.682, 18.95], [2.709, 0.721, 20.214], [7.085, 2.58, 16.794], [4.722, 8.489, 17.473], [0.817, 9.681, 20.913], [0.847, 9.419, 22.998], [9.596, 8.308, 22.711], [6.092, 0.332, 22.515], [0.844, 0.29, 24.468], [4.347, 4.17, 22.998], [2.594, 5.579, 22.513], [7.878, 9.696, 20.903], [5.817, 5.342, 18.41], [6.097, 6.833, 24.099], [6.091, 5.582, 22.513], [5.956, 5.7, 20.373], [4.251, 1.62, 16.475], [0.77, 4.334, 20.827], [4.347, 0.29, 24.47], [0.526, 8.252, 17.199], [6.098, 8.306, 22.711], [9.987, 2.185, 17.513], [9.584, 5.583, 22.514], [9.591, 0.644, 20.463], [7.876, 8.742, 18.967], [9.596, 3.057, 22.711], [2.597, 1.584, 24.098], [9.614, 6.508, 17.187], [4.346, 5.539, 24.469], [2.581, 7.271, 18.867], [7.812, 4.862, 20.802], [4.387, 4.395, 20.767], [2.118, 6.096, 13.799], [9.381, 7.236, 19.231], [10.167, 8.557, 12.364], [3.937, 5.107, 16.215], [6.152, 0.478, 16.483], [3.548, 8.23, 12.74], [2.632, 8.593, 16.914], [5.861, 6.806, 16.289], [10.456, 10.202, 15.328], [6.958, 2.137, 12.341], [2.027, 2.828, 15.85], [8.746, 9.335, 13.877], [9.391, 2.4, 12.272], [6.356, 7.631, 19.685], [7.934, 1.775, 20.333], [0.656, 5.567, 16.277], [0.808, 3.166, 18.76], [2.09, 0.084, 16.147], [8.639, 7.296, 11.92], [4.473, 3.554, 18.103]]}, "structure_after_r2SCAN": {"cell_angstrom": [10.5, 10.5, 30.0], "elements": "Si O O O O O O Si O Si O O Si O Si Si O O O O O O O Si O Si Si Si O Si O O Si O Si O O O Si Si O O O O O O Si Si O O O O O O Si Si O O O O O Si Si O O O O Si O Si O Si O Hf Hf O Hf Hf Hf O O Hf Hf O O Hf Hf O Hf O O O O O O O Hf O Hf Hf O O O Hf O O O O O O Hf O O Hf O O O Hf O O O Hf O O O Hf O Hf O O O O O O O Hf Hf O Hf Hf O O O O O O In O Nd O In Nd Nd In O O O O O O In O O Nd", "tags": "00010101010100010110011010101001110000010110100111100011001011001011111012222121222122121121212221111221221122111111122222211221112121211221211111111111111111111111", "positions_angstrom": [[4.192, 7.309, 6.595], [10.113, 2.678, 7.271], [5.676, 0.878, 5.473], [3.862, 4.691, 12.642], [7.445, 2.252, 6.979], [5.486, 6.807, 12.651], [2.158, 2.069, 6.75], [5.17, 8.346, 12.152], [2.629, 6.923, 6.368], [2.949, 2.399, 16.388], [1.363, 6.406, 8.696], [1.047, 7.904, 10.931], [7.486, 5.762, 8.93], [6.693, 7.176, 8.817], [5.198, 10.013, 6.292], [8.182, 0.349, 10.077], [8.448, 8.192, 6.729], [7.755, 5.276, 10.436], [9.079, 5.067, 12.838], [10.499, 6.681, 6.328], [5.989, 3.708, 5.606], [2.244, 5.476, 10.889], [10.256, 5.598, 10.618], [3.377, 1.341, 7.546], [0.509, 0.922, 13.236], [1.363, 6.176, 7.068], [10.321, 1.301, 11.888], [5.959, 2.256, 6.356], [6.401, 9.29, 12.567], [1.162, 3.162, 7.432], [6.44, 9.789, 7.314], [9.763, 3.528, 14.824], [1.096, 6.436, 10.28], [9.332, 10.606, 11.275], [8.837, 1.728, 7.576], [5.156, 6.067, 6.236], [8.263, 9.516, 9.132], [6.666, 4.734, 7.976], [5.213, 7.354, 9.433], [10.036, 3.839, 13.261], [4.788, 8.552, 5.689], [6.67, 9.455, 15.103], [4.981, 5.915, 10.316], [4.737, 2.256, 7.456], [6.869, 0.883, 10.82], [1.644, 3.34, 8.987], [6.424, 5.077, 6.382], [7.328, 9.924, 13.721], [7.165, 1.094, 13.796], [2.88, 2.879, 11.189], [2.813, 2.734, 18.01], [8.926, 6.031, 8.246], [8.643, 1.626, 9.184], [3.774, 10.405, 6.962], [2.462, 4.291, 11.93], [8.904, 5.893, 11.432], [4.245, 7.67, 8.193], [7.83, 5.786, 5.881], [5.081, 8.502, 10.54], [1.404, 4.589, 6.745], [1.157, 8.883, 13.814], [2.597, 8.117, 13.724], [8.938, 6.659, 6.736], [8.978, 0.225, 6.964], [3.315, 8.101, 15.207], [2.813, 1.052, 9.043], [1.114, 3.98, 12.847], [2.084, 2.159, 9.988], [0.768, 1.506, 10.624], [5.171, 5.372, 11.888], [6.259, 4.216, 12.206], [8.029, 9.513, 7.522], [10.29, 5.824, 18.31], [10.165, 2.73, 23.798], [4.918, 10.563, 22.697], [1.419, 9.124, 24.222], [6.666, 2.728, 23.799], [1.354, 9.482, 19.085], [10.165, 7.979, 23.797], [4.97, 10.83, 20.564], [3.167, 9.447, 22.405], [8.415, 10.566, 22.7], [3.167, 7.976, 23.794], [10.23, 10.92, 18.603], [1.413, 6.684, 24.164], [1.416, 5.313, 22.696], [10.265, 6.668, 20.166], [8.411, 6.686, 24.17], [4.925, 9.437, 19.11], [1.394, 2.796, 20.145], [8.417, 3.878, 24.224], [1.443, 7.959, 20.358], [6.667, 4.199, 22.409], [8.871, 9.174, 16.743], [8.418, 9.128, 24.225], [4.916, 9.125, 24.223], [8.415, 5.316, 22.698], [3.033, 5.503, 18.394], [9.029, 4.201, 16.611], [6.752, 1.755, 20.149], [6.921, 11.173, 18.41], [3.166, 4.196, 22.403], [4.914, 3.875, 24.223], [2.803, 5.783, 15.362], [8.412, 1.437, 24.173], [10.154, 1.477, 22.213], [5.016, 2.7, 19.656], [4.854, 7.947, 20.404], [1.419, 3.875, 24.222], [3.162, 1.472, 22.212], [3.172, 6.744, 20.014], [8.598, 6.244, 16.237], [3.119, 10.707, 18.672], [3.168, 1.742, 19.967], [7.353, 3.274, 16.746], [5.12, 9.551, 17.081], [1.409, 10.816, 20.597], [1.417, 10.563, 22.696], [10.165, 9.451, 22.409], [6.662, 1.476, 22.213], [1.413, 1.434, 24.166], [4.916, 5.314, 22.696], [3.163, 6.722, 22.211], [8.419, 10.745, 20.552], [6.426, 6.009, 18.207], [6.667, 7.976, 23.798], [6.66, 6.725, 22.211], [6.518, 6.695, 20.062], [4.565, 2.295, 16.229], [1.391, 5.473, 20.544], [4.917, 1.434, 24.168], [1.067, 9.091, 16.991], [6.667, 9.45, 22.409], [10.193, 3.193, 17.863], [10.154, 6.726, 22.212], [10.114, 1.822, 20.063], [8.468, 9.796, 18.639], [10.166, 4.201, 22.409], [3.166, 2.727, 23.796], [10.122, 7.376, 16.974], [4.916, 6.683, 24.167], [3.189, 8.298, 18.578], [8.39, 5.954, 20.546], [4.91, 5.474, 20.51], [2.358, 6.53, 13.559], [9.869, 8.292, 18.995], [10.164, 8.669, 12.237], [4.705, 5.842, 15.987], [6.389, 1.076, 16.166], [3.712, 8.784, 12.734], [3.104, 9.579, 16.602], [6.385, 7.412, 16.291], [10.593, 10.494, 15.262], [7.044, 2.402, 12.145], [2.482, 3.803, 15.7], [8.913, 9.56, 13.736], [9.358, 2.629, 12.247], [6.908, 8.516, 19.042], [8.38, 2.834, 20.086], [1.086, 6.41, 16.097], [1.353, 4.268, 18.57], [2.244, 0.993, 15.941], [8.629, 7.417, 11.77], [5.003, 4.291, 17.813]]}, "notes_on_the_results": {"known_limit": "Where our DFT code holds a lanthanide's 4f shell in the core, it uses pslibrary's PAW files with an added f projector. That projector was set by agreement with VASP, so a repeat in VASP isn't wholly independent. "}, "run_times": ["melt and quench of 2 cells with the learned potential PET-MAD, 64 runs (164 atoms): 2,757 to 4,960 s each on 4 vCPUs (AMD EPYC, Intel Xeon).", "r²SCAN relaxation in our DFT code, 127 runs (164 atoms): 118 to 1,465 s each on 16 vCPUs (AMD EPYC, Intel Xeon).", "HSE06 single point in our DFT code, 4 runs (164 atoms): 840 to 1,235 s each on 16 vCPUs (Intel Xeon)."]}